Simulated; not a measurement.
{"formula": "Ba3ScSb3", "space_group": "P2_1/c", "property": "refractive index and optical absorption", "method": {"name": "r²SCAN+rVV10 by independent particles, moved to HSE06's gap, without excitons, local fields, phonons or spin–orbit coupling", "program": "dft", "known_error": "In our tests on 54 crystals with direct gaps over 1.2 eV, it missed the refractive index measured below the gap by 3% on average, while Abbe numbers were about a quarter too high, and absorption near the edge was often only half the measured."}, "notes": ["If p, d or f levels of Sb form a band edge, spin–orbit coupling mixes them, which can brighten a weak or forbidden transition, though not one that parity forbids, and can shrink the spread between polarisations.", "The onsets share the error of HSE06's gap. In our tests on 150 semiconductors to which it gave 1 to 4 eV, HSE06 missed the measured gap by 0.3 eV on average, and was up to about 1 eV too narrow in ionic ones.", "Coordinates of k are in the reciprocal axes of the conventional cell.", "The remaining notes are on the crystal's structure and ground state.", "The gap in r²SCAN+rVV10 is typically 20 to 30% too narrow, by our tests."], "values": {"refractive_index_at_long_wavelengths": 2.89, "electronic_permittivity": 8.34, "refractive_index_at_589_nm": 3.43, "refractive_index_at_589_nm_by_polarisation": {"along b": 3.28, "at 49° from c": 3.33, "at 40° from a": 3.69}, "birefringence_at_long_wavelengths": 0.126, "birefringence_at_589_nm": 0.408, "abbe_number": null, "onset_of_direct_absorption_at_1_per_μm_eV": 1.64, "onset_above_band_gap_eV": 0.05, "onset_of_direct_absorption_at_10_per_μm_eV": 1.76, "direct_absorption_at_589_nm_per_μm": 16, "efficiency_of_an_ideal_solar_cell_0.5_μm_thick_by_direct_absorption_percent": 28.9}, "structure": {"cell": {"a": 9.746, "b": 8.628, "c": 13.705, "beta": 99.29}, "sites": [["Ba", "4e", 0.0961, 0.2357, 0.0835], ["Ba", "4e", 0.2156, 0.7381, 0.2232], ["Ba", "4e", 0.4028, 0.178, 0.8808], ["Sc", "4e", 0.3234, 0.5806, 0.9616], ["Sb", "4e", 0.1054, 0.074, 0.3415], ["Sb", "4e", 0.2462, 0.6113, 0.4932], ["Sb", "4e", 0.4367, 0.0774, 0.6385]], "relaxed_in": "r²SCAN+rVV10", "starting_structure": "a calculated one from the Alexandria database"}, "ground_state": {"method": "r²SCAN+rVV10", "program": "dft", "energy_above_hull_meV_per_atom": 0, "magnetic_order": "none"}, "notes_on_the_results": {"notes": ["Every transition is moved up by 0.32 eV, which makes the least direct gap 1.64 eV, as in HSE06. The band gap in HSE06 is 1.60 eV, and without phonons nothing is absorbed between the two.", "The transition across r²SCAN+rVV10's least direct gap, at a point near k = (0.17, 0.42, 0), is weak: its Kane energy 2|p|²/m is 0.53 eV, as a mean over polarisations. The first transition at that point whose mean Kane energy is 1 eV or more lies 0.83 eV higher.", "Some polarisation reaches 1 per μm at 1.64 eV, and at 1.75 eV all of them do, a spread of 0.11 eV. The first polarisation lies along b and the last at 29° from c, 90° apart.", "Up to 9 eV, the mean ε₂, smoothed by 0.1 eV, has peaks of 9.5 at 2.9 eV and 8.7 at 4.5 eV.", "Light of 589 nm lies above the direct gap, so the index there is the real part of a complex one, which we haven't tested and which can change fast with the wavelength. The mean index doesn't rise from 656 nm to 486, where it is 3.59 and 3.39, so it has no Abbe number.", "Sunlight (AM1.5G) offers 25.6 mA/cm² above the band gap of 1.60 eV, of which a film 500 nm thick on a mirror, with no reflection at its front, absorbs 24.3. With only the radiative loss of a perfect absorber with that gap, a film's efficiency would be 28.9%.", "Spin–orbit coupling, which is left out, narrows the band gap by 0.05 eV, but hardly changes the least direct one."]}, "run_times": {"this_property": ["HSE06 single point with band energies (28 atoms, 4 k-points, bands at 7 k-points): 79 s on 32 vCPUs (AMD EPYC).", "r²SCAN+rVV10 single point with independent-particle optics (28 atoms, 18 k-points, 440 bands, k·p interpolation between the k-points): 96 s on 16 vCPUs (AMD EPYC).", "r²SCAN+rVV10 single point with independent-particle optics (28 atoms, 18 k-points, 1 k-point for the optics, 130 empty bands): 68 s on 16 vCPUs (AMD EPYC).", "Together these used 86 vCPU-minutes."]}}